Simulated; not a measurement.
{"formula": "Rb3LaCe2Te6", "space_group": "C2/m", "property": "refractive index and optical absorption", "method": {"name": "r²SCAN+rVV10 by independent particles, moved to HSE06's gap, without excitons, local fields, phonons or spin–orbit coupling", "program": "dft", "known_error": "We have no test on magnets, and in our tests on 54 other crystals with direct gaps over 1.2 eV, it missed the refractive index measured below the gap by 3% on average."}, "notes": ["Spin–orbit coupling, which is left out, splits a partly filled f shell, and may change the gap and this spectrum markedly.", "The onsets share the error of HSE06's gap. We have no test on such magnets, and in our tests on 44 magnetic insulators of 3d metals HSE06 missed the measured gap by 0.7 eV on average.", "Coordinates of k are in the reciprocal axes of the conventional cell.", "The remaining notes are on the crystal's structure and ground state.", "r²SCAN leaves the 4f electron of trivalent Ce at the Fermi level, which can make an insulator a metal. A partly filled 4f shell has several states in r²SCAN, and a calculation can end in one that is up to 0.1 eV per atom above the lowest.", "r²SCAN+rVV10 can choose the wrong magnetic order, or give one to a crystal that really has none."], "caution": "Some of these results are doubtful; see the notes after them.", "values": {"refractive_index_at_long_wavelengths": 2.23, "electronic_permittivity": 4.95, "refractive_index_at_589_nm": 2.34, "refractive_index_at_589_nm_by_polarisation": {"perpendicular to the ab plane": 2.24, "along b": 2.39, "along a": 2.39}, "birefringence_at_long_wavelengths": 0.117, "birefringence_at_589_nm": 0.152, "abbe_number": null, "onset_of_direct_absorption_at_1_per_μm_eV": 3.59, "onset_above_band_gap_eV": 1.33, "onset_of_direct_absorption_at_10_per_μm_eV": 4.03, "direct_absorption_at_589_nm_per_μm": 0, "efficiency_of_an_ideal_solar_cell_0.5_μm_thick_by_direct_absorption_percent": 2.9}, "structure": {"cell": {"a": 8.115, "b": 14.056, "c": 8.835, "beta": 107.83}, "sites": [["Rb", "2a", 0, 0, 0], ["Rb", "4g", 0, 0.3339, 0], ["La", "2d", 0, 0.5, 0.5], ["Ce", "4h", 0, 0.1667, 0.5], ["Te", "4i", 0.2339, 0, 0.7086], ["Te", "8j", 0.2374, 0.3322, 0.7088]], "relaxed_in": "r²SCAN+rVV10", "starting_structure": "a calculated one from the Alexandria database"}, "ground_state": {"method": "r²SCAN+rVV10", "program": "dft", "energy_above_hull_meV_per_atom": 0, "magnetic_order": "antiferromagnetic"}, "notes_on_the_results": {"notes": ["Every transition is moved up by 1.57 eV, which makes the least direct gap 2.64 eV, as in HSE06. The band gap in HSE06 is 2.26 eV, and without phonons nothing is absorbed between the two.", "The transition across r²SCAN+rVV10's least direct gap, at the zone-boundary point k = (0, 1, 0.5), is forbidden or nearly so: its Kane energy 2|p|²/m is under 0.01 eV. The first transition at that point whose mean Kane energy is 1 eV or more lies 1.89 eV higher.", "Direct absorption that is under 1 per μm, but can still matter in a thick piece, begins at the least direct gap of 2.64 eV.", "Some polarisation reaches 1 per μm at 2.68 eV, but from 2.69 to 3.57 eV none does, and only at 3.73 eV do they all. The first polarisation lies along b and the last perpendicular to the ab plane, 90° apart. In between, the strongest absorption falls back to 0.08 per μm, at 2.76 eV.", "Up to 10 eV, the mean ε₂, smoothed by 0.1 eV, has peaks of 8.6 at 4.6 eV and 8.8 at 7.0 eV.", "The mean index rises by 0.1029 from 656 to 486 nm, for an Abbe number of 13.1, which doesn't count, since the crystal absorbs at or near those wavelengths.", "Sunlight (AM1.5G) offers 9.6 mA/cm² above the band gap of 2.26 eV, of which a film 500 nm thick on a mirror, with no reflection at its front, absorbs 1.6 by direct transitions. With only the radiative loss of a perfect absorber with that gap, a film's efficiency would be 2.9%. With so indirect a gap a real film also absorbs with a phonon's help, as silicon does, and could be far more efficient. That is as uncertain as the absorption near the edge.", "The shift exceeds the gap that it corrects, so the strength of the absorption near the edge is uncertain. Where that absorption is strong, the index is uncertain too, even at long wavelengths. In a magnet one shift for all transitions is crude, and those within an ion's own shell, which colour many such crystals, are missing. If p, d or f levels of Te form a band edge, spin–orbit coupling mixes them, which can brighten a weak or forbidden transition, though not one that parity forbids, and can shrink the spread between polarisations. r²SCAN+rVV10 misplaces the f levels of La and Ce, so the transitions from or to them are unreliable.", "A weaker band lies below the main absorption, and the onset at 1 per μm may be either's.", "The remaining notes are on the crystal's structure and ground state.", "Beside the open 4f shell of trivalent Ce, the gap in r²SCAN+rVV10 usually opens at the 4f levels, and one of this size was typically a third of HSE06's in our tests."]}, "run_times": {"this_property": ["HSE06 single point with band energies (12 atoms, 18 k-points, bands at 6 k-points, spin-polarised): 15 min on 16 vCPUs (Intel Xeon).", "r²SCAN+rVV10 single point with independent-particle optics, 2 runs (12 atoms, 100 k-points, spin-polarised): 2.4 min (1 k-point for the optics, 58 empty bands) and 40 min (116 empty bands, k·p interpolation between the k-points) on 16 vCPUs (Intel Xeon).", "Together these used 15 vCPU-hours."]}}